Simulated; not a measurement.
{"formula": "Ru2CrGa", "space_group": "Fm-3m", "property": "orbital make-up of the electronic states", "method": {"name": "r²SCAN, with Löwdin's projections of the states", "program": "our DFT code", "known_error": "In our tests on 61 crystals, our DFT code and VASP agreed within 0.05 eV on a centre and 1 point on a share nine times in ten, but another choice of orbitals often changes a share by 10 to 60% of itself, and typically moves a centre by 0.1 eV, or by 0.3 for an early metal's d and 0.7 for a metal's p."}, "notes": ["Our DFT code projects the states on free atoms' orbitals, made orthogonal by Löwdin's method, and our own script averages over energy, so counts and shares are approximate.", "A shell's centre is the mean energy of the middle 80% of its filled states, over all its element's atoms, and its marks are the means around their 10% and 90% points. Its count includes its share of the bonds, so a formally empty shell has one too.", "Energies are from the Fermi level, and states are counted down to −12 eV, or −17 for Cr 3d, Ga 4s and Ga 4p. A shell may have gaps between its marks, so its centre is a mean and needn't be a level. Weight in a distant band can pull a mark far out, and the centre too.", "Densities of states are of both spins, and are converged to about 5%, except beside narrow peaks and in dips. Those at the Fermi level are averaged over about 0.1 eV, so beside a steep edge they take in its tail.", "The rest of the states lies in shells that aren't named, such as most elements' outer s, or in no orbital, as between the atoms. Most metals' empty p shells aren't projected on, so their neighbours' counts and shares take in part of that weight.", "The remaining notes are on the crystal's structure and ground state.", "r²SCAN can give a metal moments that are too large, or that the real one lacks, and can choose the wrong order."], "caution": "The crystal's structure or ground state is in some doubt; see the notes after the results.", "values": {"filled_shells": {"Ru 4d": {"electrons_per_atom": 7.4, "centre_eV": -2.37, "lower_mark_eV": -4.6, "upper_mark_eV": -0.5}, "Cr 3d": {"electrons_per_atom": 4.8, "centre_eV": -2.01, "lower_mark_eV": -4.4, "upper_mark_eV": -0.3}, "Ga 4s": {"electrons_per_atom": 1.1, "centre_eV": -6.93, "lower_mark_eV": -8.6, "upper_mark_eV": -1.0}, "Ga 4p": {"electrons_per_atom": 2.2, "centre_eV": -3.52, "lower_mark_eV": -5.5, "upper_mark_eV": -0.8}}, "states_at_the_fermi_level_per_eV_per_atom": 1.47, "mean_states_per_eV_per_atom_in_ranges_from_the_fermi_level": {"−1.5 to 0 eV": 1.23, "−0.3 to 0 eV": 1.21, "0 to 0.3 eV": 0.72, "0 to 1.5 eV": 0.56}, "shares_at_the_fermi_level_percent": {"Cr 3d": 46, "Ru 4d": 44, "Ga 4p": 6, "Ga 4s": 1, "the rest": 2}, "states_at_the_fermi_level_per_eV_per_atom_of_its_element": {"Ru 4d": 1.3, "Cr 3d": 2.71, "Ga 4s": 0.066, "Ga 4p": 0.37}}, "structure": {"cell": {"a": 5.96}, "sites": [["Ru", "8c", 0.25, 0.25, 0.25], ["Cr", "4a", 0, 0, 0], ["Ga", "4b", 0.5, 0.5, 0.5]], "relaxed_in": "r²SCAN", "starting_structure": "a calculated one from the Open Quantum Materials Database"}, "ground_state": {"method": "r²SCAN", "program": "our DFT code", "energy_above_hull_meV_per_atom": 0, "magnetic_order": "antiferromagnetic"}, "notes_on_the_results": {"notes": ["Within 1.5 eV of the Fermi level the density of states, per eV and atom and averaged over about 0.1 eV, is highest (1.62) at −1.30 eV. Within 1.5 eV of the Fermi level it is lowest (0.061) at +0.60 eV.", "The remaining notes are on the crystal's structure and ground state.", "In its magnetic order, a distortion strains the crystal by up to 0.3%, which is averaged out in the structure that is given."]}, "run_times": {"this_property": ["Our DFT code, r²SCAN single point with density of states (8 atoms, 486 k-points, 2,816-point k-mesh for the density of states, spin-polarised): 39 s on 16 vCPUs (AMD EPYC)."]}}